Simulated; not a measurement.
{"material": "amorphous SiO₂/largely crystalline HfO₂ with an oxide layer of 50% La and 50% Pa", "family": "dipole layers between amorphous silica and largely crystalline hafnia", "design": {"dopant": "La", "codopant": "Pa", "share": 50}, "added_cations_1e14_per_cm2": {"La": 3.63, "Pa": 3.63}, "method": "Learned potentials made this structure. NEP89 quenched the two films, and PET-MAD relaxed them, and then, with every mass set to 25 u, melted the middle of the stack at 5000 K, held it at 3200 K for 4.5 ps, cooled it to 1400 K in 9 ps and then to 100 K, and relaxed it. r²SCAN at 500 eV (PAW, Γ point, dipole correction) then relaxed it for up to 12 steps, towards 0.12 eV/Å. Atoms tagged 0 stayed where the potentials put them, and those tagged 2 moved as one body. The undoped stacks' and crystalline oxides' values were calculated beforehand in the DFT code, with the same PAW files. A threshold shift is the vacuum step of a blank, which is the same stack with a layer of HfO₂, less this stack's.", "check_against_measurements": "This method missed its check: for six elements, differences between mean shifts were 0.32 V off, where 0.25 was allowed and predicting no change gives 0.44. That supports a large change's direction, and not its size. The other quantities are unchecked. No measured shift was compared for Pa.", "limits": "There is no silicon channel, gate metal or fixed charge, and the layer was put at the interface by hand. The potentials have no explicit long-range electrostatics. PET-MAD's energies favour large dipoles more than r²SCAN's do, so it probably exaggerates differences between layers. The slab's free faces can set its gap. The melt's height is fixed by an assumed volume for each oxide, which the added thickness mostly repeats.", "note": "This is one small glass. Its step scatters from glass to glass by 0.6 to 1.2 V, depending on the layer, so only the mean of many is a prediction. A state's shares are as the DFT code divides it among the atoms, and another division would give other shares.", "zero_of_the_shifts": "The blank only adds HfO₂ to HfO₂, which should shift nothing, yet its vacuum step lies 0.26 ± 0.05 V from that of the stack with no layer, for an unknown cause. So the zero of these shifts is unsure by about that much, and those from the blank were mostly more negative than the measured ones.", "threshold_shift_of_all_cells_V": {"mean": -0.387, "standard_error": 0.07, "cells": 128, "mean_from_the_stack_with_no_layer": -0.122}, "r2SCAN": {"vacuum_step_hafnia_less_silica_eV": -1.088, "slab_gap_eV": 3.081, "highest_filled_state_shares": {"O": 0.95, "Si": 0.0, "Hf": 0.05, "La": 0.0, "Pa": 0.0}, "lowest_empty_state_shares": {"O": 0.12, "Si": 0.0, "Hf": 0.01, "La": 0.0, "Pa": 0.86}, "threshold_shift_V": -0.496, "largest_force_left_eV_per_angstrom": 0.067, "dopants": {"La": {"effective_coordination_number": 5.98, "oxygen_bond_angstrom": 2.441, "share_of_its_oxygens_on_Si": 0.36, "share_of_its_oxygens_on_Hf": 0.68}, "Pa": {"effective_coordination_number": 4.67, "oxygen_bond_angstrom": 2.138, "share_of_its_oxygens_on_Si": 0.17, "share_of_its_oxygens_on_Hf": 0.61}}, "Si_O_Si_bridges": 43, "oxygens_on_one_Si": 10, "O_O_bonds": 0}, "structure_from_the_learned_potentials": {"cell_angstrom": [10.5, 10.5, 29.0], "elements": "O O Si O O O O Si O O O Si O O O Si O Si Si O O O O O O O Si O Si Si O O O Si O O Si O Si O Si O O O O Si O O Si O Si O O O O Si O O Si O O Si Si O O Si Si O Si Si O O O Hf O Hf O Hf Hf Hf Hf Hf O O O O O Hf O O O O O O O Hf O Hf O Hf O Hf O O Hf O Hf O Hf O O O Hf O O O O Hf O O O O O Hf O Hf Hf O O O Hf O Hf O O O O Hf O Hf O O O O La O La O O O O La O Pa Pa O O Pa Pa O O O O O La O O O", "tags": "011101100111100111110100110110010101000001100110000011000111101100001101111222121222221211121211222122211122121111222122121211211211111122222121111111111111111111111111", "positions_angstrom": [[8.967, 6.445, 8.063], [7.482, 0.774, 12.929], [9.892, 4.05, 14.282], [4.898, 6.898, 9.566], [9.405, 0.626, 7.949], [0.663, 4.823, 14.85], [9.316, 4.994, 10.205], [9.169, 3.607, 6.194], [5.308, 5.463, 5.235], [5.902, 5.074, 10.923], [8.344, 6.236, 12.34], [7.635, 7.536, 11.732], [3.76, 6.458, 12.01], [7.286, 8.563, 7.826], [1.901, 3.538, 7.476], [1.109, 0.569, 12.966], [8.662, 0.192, 10.524], [2.047, 4.366, 8.861], [9.741, 10.318, 9.344], [2.937, 9.467, 9.642], [4.008, 9.13, 7.315], [3.647, 4.698, 9.026], [6.119, 5.39, 7.668], [0.86, 5.498, 8.736], [5.233, 0.051, 11.362], [8.081, 8.903, 12.434], [3.455, 10.267, 8.311], [7.901, 3.598, 11.812], [1.772, 9.299, 10.774], [6.698, 5.622, 6.116], [3.082, 10.198, 5.154], [0.661, 10.35, 10.105], [2.336, 0.606, 7.487], [8.614, 10.453, 12.146], [7.866, 4.524, 5.769], [0.111, 9.469, 15.968], [9.377, 0.523, 6.322], [7.292, 7.122, 5.76], [1.704, 3.716, 5.873], [3.676, 7.601, 5.02], [1.979, 0.696, 5.892], [2.145, 10.042, 12.22], [6.021, 7.494, 12.002], [3.804, 6.419, 7.2], [4.608, 0.813, 8.834], [2.342, 2.896, 11.541], [5.986, 2.452, 10.39], [8.884, 2.026, 5.87], [8.414, 7.812, 8.737], [9.402, 3.874, 7.779], [4.685, 5.792, 8.391], [0.396, 0.261, 5.744], [1.66, 3.623, 10.245], [1.192, 1.989, 12.209], [2.661, 4.949, 5.31], [9.754, 5.168, 8.684], [0.123, 4.007, 5.512], [10.174, 4.501, 12.682], [6.304, 3.602, 11.466], [2.828, 3.975, 12.66], [7.768, 7.507, 10.154], [7.172, 8.71, 6.192], [8.915, 4.841, 11.727], [3.515, 1.976, 10.964], [8.358, 9.813, 5.823], [4.127, 9.036, 5.699], [3.829, 6.07, 5.617], [2.122, 2.226, 5.316], [5.071, 6.46, 11.116], [4.854, 1.264, 10.393], [5.762, 9.239, 5.526], [9.677, 8.761, 8.909], [8.796, 9.153, 18.076], [1.985, 5.663, 19.862], [3.517, 3.282, 16.472], [3.798, 9.375, 22.445], [0.296, 5.493, 23.925], [2.045, 1.538, 23.549], [0.275, 2.772, 18.717], [7.293, 4.131, 22.455], [5.514, 0.086, 19.662], [2.046, 6.79, 23.554], [9.036, 5.541, 21.974], [7.298, 7.938, 23.98], [9.033, 0.29, 21.962], [0.295, 7.936, 23.976], [5.502, 9.218, 18.017], [0.295, 4.127, 22.451], [7.108, 7.998, 15.782], [4.33, 1.844, 14.302], [7.381, 4.318, 20.371], [5.548, 8.26, 22.165], [5.269, 6.427, 17.219], [2.044, 5.54, 21.97], [0.277, 4.27, 20.305], [9.008, 10.484, 19.646], [7.293, 2.686, 23.978], [7.295, 9.376, 22.446], [9.042, 3.014, 22.162], [9.07, 5.445, 19.702], [9.044, 8.26, 22.162], [0.294, 9.376, 22.447], [7.29, 0.244, 23.92], [9.732, 2.456, 14.468], [7.147, 9.782, 16.814], [0.221, 6.692, 19.315], [9.041, 1.54, 23.548], [5.544, 3.014, 22.164], [2.08, 0.051, 19.593], [5.547, 5.542, 21.972], [3.772, 9.692, 20.318], [3.144, 5.444, 14.823], [3.913, 3.0, 18.667], [0.315, 9.674, 20.248], [3.797, 0.241, 23.919], [2.047, 3.011, 22.159], [0.296, 2.684, 23.971], [10.401, 1.03, 15.961], [5.542, 0.291, 21.96], [3.796, 7.935, 23.976], [9.378, 6.59, 16.554], [2.046, 8.261, 22.161], [3.881, 0.971, 18.298], [5.547, 6.79, 23.558], [10.069, 0.047, 12.829], [4.31, 3.83, 14.347], [5.543, 1.536, 23.549], [0.13, 0.764, 18.095], [1.86, 6.635, 16.929], [0.287, 0.243, 23.918], [7.241, 2.817, 18.978], [5.973, 0.23, 15.488], [1.963, 4.652, 16.335], [8.463, 0.734, 16.028], [0.711, 2.847, 16.725], [9.07, 1.979, 19.708], [7.292, 5.494, 23.936], [9.044, 6.791, 23.558], [3.792, 2.683, 23.978], [3.796, 4.127, 22.452], [2.042, 0.288, 21.966], [3.389, 6.95, 19.254], [3.795, 5.493, 23.927], [3.895, 8.855, 15.411], [7.242, 2.304, 14.644], [5.497, 2.099, 19.835], [5.507, 9.74, 13.352], [3.739, 4.376, 20.263], [7.254, 9.651, 20.355], [1.409, 7.785, 11.201], [2.146, 9.274, 17.942], [5.59, 6.023, 19.634], [5.755, 3.922, 18.146], [0.113, 8.077, 17.394], [7.336, 5.964, 16.342], [7.673, 6.431, 18.663], [8.946, 4.035, 18.235], [1.828, 6.276, 12.947], [3.757, 7.886, 17.201], [1.202, 7.545, 14.109], [5.673, 3.446, 12.909], [2.027, 4.327, 18.375], [7.15, 0.813, 18.371], [1.455, 0.756, 14.546], [3.499, 0.699, 15.958], [1.996, 2.046, 19.551], [5.97, 4.506, 15.345], [8.474, 4.603, 14.818]]}, "structure_after_r2SCAN": {"cell_angstrom": [10.5, 10.5, 29.0], "elements": "O O Si O O O O Si O O O Si O O O Si O Si Si O O O O O O O Si O Si Si O O O Si O O Si O Si O Si O O O O Si O O Si O Si O O O O Si O O Si O O Si Si O O Si Si O Si Si O O O Hf O Hf O Hf Hf Hf Hf Hf O O O O O Hf O O O O O O O Hf O Hf O Hf O Hf O O Hf O Hf O Hf O O O Hf O O O O Hf O O O O O Hf O Hf Hf O O O Hf O Hf O O O O Hf O Hf O O O O La O La O O O O La O Pa Pa O O Pa Pa O O O O O La O O O", "tags": "011101100111100111110100110110010101000001100110000011000111101100001101111222121222221211121211222122211122121111222122121211211211111122222121111111111111111111111111", "positions_angstrom": [[8.967, 6.445, 8.063], [7.437, 0.753, 12.89], [9.804, 4.073, 14.223], [4.862, 6.93, 9.547], [9.405, 0.626, 7.949], [0.563, 4.886, 14.763], [9.273, 4.968, 10.181], [9.169, 3.607, 6.194], [5.308, 5.463, 5.235], [5.904, 5.075, 10.793], [8.324, 6.224, 12.308], [7.61, 7.52, 11.704], [3.747, 6.391, 11.985], [7.286, 8.563, 7.826], [1.901, 3.538, 7.476], [1.057, 0.57, 12.936], [8.632, 0.18, 10.506], [2.044, 4.366, 8.855], [9.725, 10.321, 9.339], [2.922, 9.476, 9.634], [4.008, 9.13, 7.315], [3.64, 4.702, 9.029], [6.119, 5.39, 7.668], [0.86, 5.498, 8.736], [5.171, 0.008, 11.365], [8.06, 8.879, 12.408], [3.455, 10.267, 8.311], [7.842, 3.584, 11.81], [1.747, 9.322, 10.749], [6.698, 5.622, 6.116], [3.082, 10.198, 5.154], [0.647, 10.38, 10.089], [2.336, 0.606, 7.487], [8.576, 10.435, 12.12], [7.866, 4.524, 5.769], [-0.1, 9.52, 15.863], [9.377, 0.523, 6.322], [7.292, 7.122, 5.76], [1.704, 3.716, 5.873], [3.676, 7.601, 5.02], [1.979, 0.696, 5.892], [2.107, 10.057, 12.201], [6.004, 7.439, 11.995], [3.804, 6.419, 7.2], [4.608, 0.813, 8.834], [2.299, 2.887, 11.522], [5.963, 2.416, 10.402], [8.884, 2.026, 5.87], [8.414, 7.812, 8.737], [9.402, 3.874, 7.779], [4.685, 5.792, 8.391], [0.396, 0.261, 5.744], [1.635, 3.614, 10.224], [1.135, 1.989, 12.176], [2.661, 4.949, 5.31], [9.754, 5.168, 8.684], [0.123, 4.007, 5.512], [10.126, 4.484, 12.623], [6.252, 3.619, 11.414], [2.726, 4.0, 12.638], [7.731, 7.496, 10.132], [7.172, 8.71, 6.192], [8.86, 4.818, 11.691], [3.496, 1.981, 10.978], [8.358, 9.813, 5.823], [4.127, 9.036, 5.699], [3.829, 6.07, 5.617], [2.122, 2.226, 5.316], [5.047, 6.437, 11.076], [4.823, 1.237, 10.407], [5.762, 9.239, 5.526], [9.676, 8.757, 8.928], [8.64, 9.232, 17.98], [1.816, 5.772, 19.738], [3.391, 3.405, 16.407], [3.605, 9.463, 22.313], [0.103, 5.582, 23.793], [1.852, 1.627, 23.416], [0.124, 2.861, 18.6], [7.1, 4.219, 22.323], [5.322, 0.177, 19.544], [1.853, 6.879, 23.421], [8.843, 5.63, 21.841], [7.105, 8.027, 23.848], [8.841, 0.379, 21.83], [0.103, 8.025, 23.843], [5.312, 9.334, 17.859], [0.102, 4.216, 22.318], [6.954, 8.095, 15.635], [4.287, 1.995, 14.271], [7.213, 4.384, 20.241], [5.356, 8.349, 22.032], [5.154, 6.556, 17.103], [1.852, 5.628, 21.837], [0.095, 4.356, 20.176], [8.818, 10.567, 19.549], [7.1, 2.774, 23.845], [7.102, 9.465, 22.313], [8.849, 3.103, 22.029], [8.899, 5.52, 19.591], [8.852, 8.349, 22.029], [0.102, 9.464, 22.314], [7.097, 0.332, 23.787], [9.655, 2.477, 14.375], [7.02, 9.857, 16.721], [0.046, 6.779, 19.203], [8.848, 1.629, 23.415], [5.351, 3.103, 22.031], [1.889, 0.147, 19.45], [5.354, 5.631, 21.839], [3.579, 9.784, 20.185], [3.031, 5.56, 14.766], [3.738, 3.084, 18.557], [0.131, 9.744, 20.112], [3.604, 0.329, 23.786], [1.854, 3.1, 22.026], [0.103, 2.772, 23.838], [10.274, 1.083, 15.876], [5.35, 0.38, 21.827], [3.603, 8.024, 23.843], [9.234, 6.697, 16.438], [1.853, 8.35, 22.029], [3.682, 1.064, 18.196], [5.354, 6.878, 23.426], [10.026, 0.031, 12.814], [4.227, 3.955, 14.303], [5.351, 1.625, 23.416], [0.052, 0.826, 17.993], [1.703, 6.737, 16.859], [0.095, 0.332, 23.786], [7.073, 2.898, 18.841], [5.887, 0.307, 15.366], [1.826, 4.748, 16.253], [8.331, 0.865, 16.01], [0.572, 2.934, 16.62], [8.914, 2.057, 19.55], [7.1, 5.582, 23.803], [8.852, 6.88, 23.425], [3.6, 2.772, 23.845], [3.603, 4.216, 22.32], [1.85, 0.377, 21.833], [3.255, 7.013, 19.122], [3.603, 5.582, 23.795], [3.816, 8.948, 15.268], [7.135, 2.349, 14.522], [5.327, 2.188, 19.703], [5.495, 9.629, 13.352], [3.554, 4.457, 20.142], [7.059, 9.73, 20.229], [1.39, 7.8, 11.155], [2.014, 9.319, 17.79], [5.418, 6.06, 19.518], [5.605, 4.022, 18.027], [-0.038, 8.176, 17.317], [7.236, 6.045, 16.253], [7.517, 6.513, 18.545], [8.769, 4.135, 18.095], [1.762, 6.269, 12.875], [3.626, 7.951, 17.061], [1.184, 7.584, 13.992], [5.577, 3.589, 12.844], [1.838, 4.415, 18.274], [6.968, 0.885, 18.268], [1.387, 0.782, 14.518], [3.448, 0.77, 15.855], [1.828, 2.141, 19.458], [5.891, 4.613, 15.278], [8.394, 4.629, 14.77]]}, "run_times": ["melt and quench of 2 cells with the learned potential PET-MAD, 64 runs (168 atoms): 1,933 to 6,230 s each on 4 vCPUs (AMD EPYC, Intel Xeon).", "r²SCAN relaxation, 128 runs (168 atoms): 371 to 2,107 s each on 16 vCPUs (AMD EPYC, Intel Xeon).", "HSE06 single point, 4 runs (168 atoms): 621 to 896 s each on 16 vCPUs (AMD EPYC, Intel Xeon)."]}